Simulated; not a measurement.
{"formula": "Cs3PO4", "space_group": "Pnma", "property": "dielectric response", "method": {"name": "r²SCAN perturbation theory, at 0 K", "program": "dft", "known_error": "In our tests against measurements, in r²SCAN, electronic permittivities of main-group and closed-shell compounds were typically 4% too high (65 crystals), and static ones under 20 were 4% off (85, mostly measured at room temperature)."}, "notes": ["The indices and the reflectance, at normal incidence, hold well below the gap and above the vibrations, and the polarisability is by Clausius and Mossotti's relation. A single permittivity is a mean over directions, and the single index and the reflectance follow from the mean electronic permittivity. The principal indices are listed lowest first, and the birefringence is their spread.", "Tensors have x along a and y in the plane of a and b, and a Born tensor is that of the atom at its site's listed position, with a row for each direction of the field. An element's sites are numbered in the structure's order.", "The listed frequencies are harmonic, at Γ and transverse, with each degenerate set given once. Stability away from Γ wasn't calculated.", "The remaining notes are on the crystal's structure and ground state.", "The gap in r²SCAN is typically 20 to 30% too narrow, by our tests."], "values": {"static_permittivity": 8.48, "electronic_permittivity": 2.7, "ionic_permittivity": 5.78, "refractive_index": 1.64, "principal_refractive_indices": [1.64, 1.642, 1.651], "birefringence": 0.011, "reflectance_below_the_gap": 0.059, "electronic_polarisability_Å3_per_formula_unit": 15.3, "static_permittivity_tensor": [[8.3, 0, 0], [0, 8.91, 0], [0, 0, 8.24]], "electronic_permittivity_tensor": [[2.73, 0, 0], [0, 2.7, 0], [0, 0, 2.69]], "born_charges_e": [{"site": "Cs1", "mean": 1.39, "tensor": [[1.37, 0, -0.15], [0, 1.38, 0], [-0.1, 0, 1.42]]}, {"site": "Cs2", "mean": 1.34, "tensor": [[1.4, 0.02, 0.05], [0.03, 1.36, 0.19], [0.03, 0.21, 1.27]]}, {"site": "P", "mean": 3.14, "tensor": [[3.15, 0, -0.1], [0, 3.17, 0], [-0.03, 0, 3.11]]}, {"site": "O1", "mean": -1.86, "tensor": [[-2.41, 0, 0.5], [0, -1.52, 0], [0.47, 0, -1.65]]}, {"site": "O2", "mean": -1.83, "tensor": [[-2.07, 0, -0.54], [0, -1.48, 0], [-0.54, 0, -1.95]]}, {"site": "O3", "mean": -1.77, "tensor": [[-1.43, 0.01, -0.12], [0.03, -2.14, -0.57], [-0.09, -0.59, -1.73]]}], "infrared_active_frequencies_cm-1": [42, 50, 53, 62, 64, 69, 73, 78, 80, 88, 90, 97, 100, 112, 125, 132, 138, 141, 145, 164, 392, 396, 404, 541, 542, 544, 548, 554, 897, 897, 963, 975, 982, 986, 995], "permittivity_that_each_adds": [0.0, 0.04, 0.06, 0.03, 0.0, 0.66, 0.18, 0.1, 0.3, 0.11, 0.22, 0.23, 0.36, 1.03, 0.35, 0.79, 0.53, 0.26, 0.14, 0.0, 0.0, 0.0, 0.0, 0.02, 0.03, 0.04, 0.01, 0.01, 0.0, 0.0, 0.08, 0.08, 0.01, 0.09, 0.0], "other_optical_frequencies_cm-1": [30, 39, 40, 41, 45, 47, 49, 52, 54, 60, 62, 64, 66, 67, 68, 71, 74, 75, 76, 77, 79, 82, 84, 85, 95, 109, 112, 128, 135, 135, 143, 143, 144, 147, 157, 163, 166, 387, 390, 396, 403, 406, 541, 544, 545, 546, 546, 550, 556, 897, 897, 961, 976, 981, 992, 996, 1004, 1013], "highest_polar_longitudinal_frequency_cm-1": 1034}, "structure": {"cell": {"a": 12.239, "b": 8.933, "c": 6.478}, "sites": [["Cs", "4c", 0.0762, 0.25, 0.1404], ["Cs", "8d", 0.1452, 0.0081, 0.6824], ["P", "4c", 0.3877, 0.25, 0.7737], ["O", "4c", 0.2781, 0.25, 0.8956], ["O", "4c", 0.4837, 0.25, 0.9319], ["O", "8d", 0.1053, 0.6069, 0.1382]], "relaxed_in": "r²SCAN", "starting_structure": "a calculated one from the Materials Project"}, "ground_state": {"method": "r²SCAN", "program": "dft", "energy_above_hull_meV_per_atom": 0, "magnetic_order": "none"}, "notes_on_the_results": {"notes": ["Of the 5.78 that the ions add to the mean permittivity, 1.03 comes from the vibration at 112 cm⁻¹ (kinetic energy 55% O, 30% Cs and 15% P), 0.79 from that at 132 cm⁻¹ (68% O, 17% Cs and 14% P) and 0.66 from that at 69 cm⁻¹ (84% Cs and 11% O). The polar vibrations' mean frequency, weighted by what each adds and taken over inverse squares, is 101 cm⁻¹.", "The lowest optical vibration's kinetic energy is 98% Cs, and the highest one's 54% O and 46% P.", "The structure's symmetry forbids piezoelectricity."]}, "run_times": {"this_property": ["r²SCAN DFPT Γ-point phonons, permittivity and Born charges with their ground state (32 atoms, 18 k-points, further k-points of its own for the field's response): 80 s on 16 vCPUs (AMD EPYC)."]}}